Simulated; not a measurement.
{"formula": "Ta5Al2Sn", "space_group": "Fmmm", "property": "Bader charges", "method": {"name": "r²SCAN, with Bader's analysis of the density", "program": "our DFT code", "known_error": "In our tests on over 100 crystals, our DFT code's and VASP's mean charges of an element differed by 0.01 e in the median, and by about 0.3 e at most, in perchlorates, where our DFT code's match a calculation with all the electrons."}, "notes": ["Sites are numbered by element in the order of the structure's list, and are given only where an element's atoms differ by 0.05 e or more.", "A Bader charge is not an oxidation state: in a salt it's usually smaller, and in an alloy it also counts how the atoms share the space.", "Our own script averages the atoms' charges, and gives any maximum of the density on a bond between two like atoms of a non-metal or metalloid to those atoms.", "Electrons between the atoms, as in an electride, count as an atom's unless the density has a maximum there.", "The values leave out spin–orbit coupling.", "The remaining notes are on the crystal's structure and ground state.", "r²SCAN puts grey tin, the reference for Sn, about 0.1 eV per atom too far below white tin, the metal (against the real difference in Mehl et al., arXiv:2010.07168). So a metal's formation energy can be about 0.1 eV too high for each Sn atom, as our fit to measured intermetallics also finds, with a wide scatter. That changes its energy above the hull only where elemental Sn is a competing phase."], "structure": {"cell": {"a": 5.16, "b": 14.671, "c": 14.862}, "sites": [["Ta", "8g", 0.2445, 0, 0], ["Ta", "16m", 0, 0.1052, 0.1704], ["Ta", "16m", 0, 0.1814, 0.3991], ["Al", "8f", 0.25, 0.25, 0.25], ["Al", "8h", 0, 0.165, 0], ["Sn", "8i", 0, 0, 0.3305]], "relaxed_in": "r²SCAN", "starting_structure": "a calculated one, made by putting other elements into a structure from the Materials Project or the Crystallography Open Database and relaxing it with the learned potential PET-OMat"}, "values": {"mean_charges_e": {"Ta": 0.21, "Al": -0.04, "Sn": -0.96}, "charges_of_unlike_sites_e": {"Ta1": 0.14, "Ta2": 0.17, "Ta3": 0.28, "Al1": -0.2, "Al2": 0.13}, "mean_basin_volumes_Å3": {"Ta": 18.4, "Al": 13.5, "Sn": 21.7}}, "ground_state": {"method": "r²SCAN", "program": "our DFT code", "energy_above_hull_meV_per_atom": 31, "magnetic_order": "none"}, "run_times": {"this_property": ["Our DFT code, r²SCAN single point with Bader charges (16 atoms, 320 k-points): 36 s on 16 vCPUs (AMD EPYC)."]}}